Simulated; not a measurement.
{"formula": "Cs2NiRh2Se4", "space_group": "Fmmm", "property": "refractive index and optical absorption", "method": {"name": "r²SCAN+rVV10 by independent particles, moved to HSE06's gap, without excitons, local fields, phonons or spin–orbit coupling", "program": "dft", "known_error": "We have no test on magnets, and in our tests on 54 other crystals with direct gaps over 1.2 eV, it missed the refractive index measured below the gap by 3% on average."}, "notes": ["The onsets share the error of HSE06's gap. In our one test on a magnet of a 4d or 5d metal HSE06's gap was about 2 eV wider than the measured one, and in 44 magnetic insulators of 3d metals it missed by 0.7 eV on average.", "The remaining notes are on the crystal's structure and ground state.", "Without a U, the gap in r²SCAN+rVV10 of a compound with moments on an open d shell can be several times too narrow.", "r²SCAN+rVV10 can choose the wrong magnetic order, or give one to a crystal that really has none."], "caution": "Some of these results are doubtful; see the notes after them.", "values": {"refractive_index_at_long_wavelengths": 2.77, "electronic_permittivity": 7.68, "refractive_index_at_589_nm": 2.7, "refractive_index_at_589_nm_by_polarisation": {"along a": 2.84, "along b": 2.6, "along c": 2.65}, "birefringence_at_long_wavelengths": 0.571, "birefringence_at_589_nm": 0.248, "abbe_number": null, "onset_of_direct_absorption_at_1_per_μm_eV": 1.57, "onset_above_band_gap_eV": 0.08, "onset_of_direct_absorption_at_10_per_μm_eV": 1.59, "direct_absorption_at_589_nm_per_μm": 4.4, "efficiency_of_an_ideal_solar_cell_0.5_μm_thick_by_direct_absorption_percent": 29.0}, "structure": {"cell": {"a": 6.275, "b": 10.574, "c": 14.701}, "sites": [["Cs", "8i", 0, 0, 0.3424], ["Ni", "4a", 0, 0, 0], ["Rh", "8e", 0.25, 0.25, 0], ["Se", "16m", 0, 0.1595, 0.1096]], "relaxed_in": "r²SCAN+rVV10", "starting_structure": "a calculated one from the Open Quantum Materials Database"}, "ground_state": {"method": "r²SCAN+rVV10", "program": "dft", "energy_above_hull_meV_per_atom": 17, "magnetic_order": "antiferromagnetic"}, "notes_on_the_results": {"notes": ["Every transition is moved up by 1.19 eV, which makes the least direct gap 1.57 eV, as in HSE06. The band gap in HSE06 is 1.50 eV, and without phonons nothing is absorbed between the two.", "The transition across r²SCAN+rVV10's least direct gap is weak: its Kane energy 2|p|²/m is 0.01 eV, as a mean over polarisations (0.02 along a, 0.01 along b and 0.00 along c). The first transition at that point whose mean Kane energy is 1 eV or more lies 2.00 eV higher. But absorption is strong just above that gap, so the transition across the least direct gap doesn't describe the edge.", "Some polarisation reaches 1 per μm at 1.57 eV, and at 1.83 eV all of them do, a spread of 0.25 eV. By axis, it is first reached at 1.57 eV along a, 1.57 eV along b and 1.83 eV along c.", "Up to 9 eV, the mean ε₂, smoothed by 0.1 eV, has peaks of 5.9 at 1.7 eV, 9.0 at 3.5 eV, 5.9 at 5.9 eV and 5.4 at 7.8 eV.", "Light of 589 nm lies above the direct gap, so the index there is the real part of a complex one, which we haven't tested and which can change fast with the wavelength. The mean index rises by 0.1720 from 656 to 486 nm, for an Abbe number of 9.9, which doesn't count, since the crystal absorbs at or near those wavelengths.", "Sunlight (AM1.5G) offers 29.1 mA/cm² above the band gap of 1.50 eV, of which a film 500 nm thick on a mirror, with no reflection at its front, absorbs 26.3 by direct transitions. With only the radiative loss of a perfect absorber with that gap, a film's efficiency would be 29.0%. That is as uncertain as the absorption near the edge.", "The shift exceeds the gap that it corrects, so the strength of the absorption near the edge is uncertain. Where that absorption is strong, the index is uncertain too, even at long wavelengths. In a magnet one shift for all transitions is crude, and those within an ion's own shell, which colour many such crystals, are missing.", "HSE06 can hold up moments and open a false gap in a compound of a 4d or 5d metal that is really a metal, as many ruthenates and molybdates are.", "The remaining notes are on the crystal's structure and ground state.", "The ground state leaves out spin–orbit coupling, which is strong on Rh, and can change or remove the moments, and with them the order and any gap."]}, "run_times": {"this_property": ["HSE06 single point with band energies (18 atoms, 16 k-points, bands at 3 k-points, spin-polarised): 1.9 min on 16 vCPUs (Intel Xeon).", "r²SCAN+rVV10 single point with independent-particle optics (18 atoms, 96 k-points, 24-point k-mesh for the optics, 252 bands, k·p interpolation between the k-points, spin-polarised): 2.5 min on 16 vCPUs (Intel Xeon).", "r²SCAN+rVV10 single point with independent-particle optics (18 atoms, 96 k-points, 1 k-point for the optics, 54 empty bands, spin-polarised): 72 s on 16 vCPUs (Intel Xeon).", "Together these used 90 vCPU-minutes."]}}